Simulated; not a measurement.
{"formula": "La2YRhAl3Si2", "space_group": "Amm2", "property": "surface energy and work function", "of": {"face": "(0 1 1)", "terminations": ["Al, with LaRhAl at 1.45 Å beneath it as cut", "Si, with La at 0.40 Å beneath it as cut"]}, "method": {"name": "r²SCAN on a slab", "program": "dft", "known_error": "In our r²SCAN tests, work functions were 0.2 eV too low on average and up to 0.7 (37 faces of 16 crystals), and five elements' mean surface energies within 21% of measurement; compounds' are untested."}, "notes": ["The surface stress is rough: in our test on one face of a metal, it went from 0.8 to 1.9 N/m with the mesh and the thickness.", "The cut breaks 12.8 La–Al (3.38 to 3.41 Å), 9.6 Al–Si (2.74 to 3.10 Å), 6.4 La–Si (3.08 Å), 6.4 Y–Al (3.32 Å), 3.2 La–La (3.68 Å), 3.2 La–Rh (2.98 Å) and 3.2 La–Y (3.74 Å) bonds per nm², for the two new faces together.", "The slab's two sides differ, so its energy and stress are their means, and any pair of numbers is in the order of the terminations.", "The slab is bare and stoichiometric. A learned potential (PET-OMat) chose its cut and starting positions, from which r²SCAN relaxed it, with its middle held. A reconstruction may have been missed, and no other thickness was tried."], "structure": {"cell": {"a": 4.332, "b": 12.531, "c": 7.045}, "sites": [["La", "4d", 0, 0.207, 0], ["Y", "2a", 0, 0, 0.3823], ["Rh", "2a", 0, 0, 0.7911], ["Al", "2b", 0.5, 0, 0.0246], ["Al", "4e", 0.5, 0.1071, 0.6721], ["Si", "4e", 0.5, 0.1555, 0.2975]], "relaxed_in": "r²SCAN", "starting_structure": "a calculated one from the Open Quantum Materials Database", "slab": {"atoms": 27, "thickness_A": 18.4, "surface_cell": {"a": 4.33, "b": 7.19, "gamma": 90.0}}}, "values": {"mean_surface_energy_J_per_m2": 1.13, "work_function_eV": [3.65, 3.18], "mean_tensile_surface_stress_averaged_over_directions_N_per_m": 1.5, "outer_atoms_move_out_from_slab_middle_A": [{"Al": -0.33}, {"Si": -0.18}]}, "ground_state": {"method": "r²SCAN", "program": "dft", "energy_above_hull_meV_per_atom": 43, "magnetic_order": "none"}, "notes_on_the_results": {"notes": ["Another cut of this face gives 1.19 J/m², as the mean of its two sides."]}, "run_times": {"this_property": ["The learned potential PET-OMat, first guess at the structure, which DFT may not use (9 atoms): 8 s on 4 vCPUs (Intel Xeon).", "The learned potential PET-OMat, screening and relaxations of candidate slabs, 3 runs (at most 112 atoms): from 49 s (1 face) to 3.6 min (12 faces) on 16 vCPUs, summing to 5.3 min.", "r²SCAN relaxation in a fixed cell, 4 runs (cell with vacuum): from 43 s (27 atoms, 54 k-points, 6 steps) to 2.1 min (54 atoms, 30 k-points, 6 steps) on 16 vCPUs, summing to 4.7 min.", "r²SCAN single point, 8 runs: from 20 s (9 atoms, 1,144 k-points) to 84 s (54 atoms, 56 k-points, cell with vacuum) on 16 vCPUs (AMD EPYC), summing to 4.7 min.", "Together these used 3.9 vCPU-hours.", "These runs were for 4 cuts of its faces together."]}}